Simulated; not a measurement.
{"formula": "Li2GeO3", "space_group": "Cmc2_1", "property": "the optical frequencies, with the atoms that move in each", "method": {"name": "lattice dynamics at Γ, starting from the crystal as relaxed in B3LYP", "program": "our DFT code", "run_in": "B3LYP", "as_run": ["Our DFT code calculated the vibrations at Γ by perturbation theory in B3LYP, for the relaxed crystal. The force constants come from a coarser k-mesh than usual, and are corrected by the change that r²SCAN shows between the two."], "in_general": "The harmonic frequencies at the zone centre of the primitive cell are calculated in the ground state's own method and magnetic order, for a metal or an insulator. They leave out the longitudinal shift, anharmonicity and the rest of the zone, so they can't show that a crystal is stable. Against 15 or more crystals' measurements, r²SCAN's and HSE06's highest frequency was typically 2 or 3% off, more if soft. Our DFT code gives the force constants, or VASP the forces on displaced atoms, from which our own scripts take them. The scripts impose the crystal's symmetry and the acoustic sum rule, and find the modes."}, "notes": ["Our DFT code calculated the vibrations at Γ by perturbation theory in B3LYP, for the relaxed crystal. The force constants come from a coarser k-mesh than usual, and are corrected by the change that r²SCAN shows between the two."], "values": {"lowest_optical_vibration_at_Γ_in_cm⁻¹": 157, "highest_vibration_at_Γ_without_the_longitudinal_shift_in_cm⁻¹": 797}, "structure": {"cell": {"a": 9.629, "b": 5.491, "c": 4.912}, "sites": [["Li", "8b", 0.1771, 0.1556, 0], ["Ge", "4a", 0, 0.3211, 0.4861], ["O", "4a", 0, 0.3683, 0.853], ["O", "8b", 0.153, 0.1812, 0.3934]], "relaxed_in": "B3LYP", "starting_structure": "a measured one from the Crystallography Open Database"}, "notes_on_the_results": {"notes": ["Optical vibrations at Γ in cm⁻¹, each with the element that has the largest share of its kinetic energy: 157 (62% Ge), 177 (53% Ge), 224 (81% O), 239 (79% O), 257 (44% Li), 259 (72% Ge), 290 (49% O), 302 (61% O), 309 (74% O), 325 (60% Li), 326 (60% Li), 342 (85% Li), 343 (53% Li), 354 (80% O), 388 (72% O), 402 (65% O), 410 (68% O), 421 (69% Li), 435 (79% Li), 448 (82% Li), 477 (72% Li), 477 (87% Li), 486 (81% O), 487 (90% Li), 488 (91% Li), 501 (74% Li), 554 (79% O), 673 (94% O), 715 (88% O), 784 (98% O), 793 (79% O), 794 (79% O), 797 (91% O). In a polar crystal these are the transverse frequencies.", "Each element's frequency in cm⁻¹, if one of its atoms moved in every primitive cell, all in step, with the other atoms held, as a root mean square over sites and directions: Li 406, Ge 359 and O 507. The root mean square of all the frequencies at Γ, with the three acoustic ones as zero, is 453 cm⁻¹."]}, "run_times": {"this_calculation": ["Our DFT code, B3LYP DFPT Γ-point phonons with their ground state (12 atoms, 36 k-points): 9.6 min on 16 vCPUs (AMD EPYC).", "Our DFT code, r²SCAN DFPT Γ-point phonons with their ground state, 2 runs (12 atoms): 52 s (36 k-points) and 76 s (72 k-points) on 16 vCPUs (Intel Xeon).", "Together these used 3.1 vCPU-hours."]}}